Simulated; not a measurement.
{"title": "A matched pair for the selective deposition of HfO₂: Hf(NMe₂)₄, with Et₂S₂ as the inhibitor, on W(110) and on HfO₂", "precursor": "Hf(NMe₂)₄ [tetrakis(dimethylamido)hafnium]", "inhibitor": "Et₂S₂ [diethyl disulfide]", "series": ["Selective deposition: Hf(NMe₂)₄ [tetrakis(dimethylamido)hafnium], after each inhibitor, on two surfaces. The first is bare W(110), and the second is amorphous HfO₂ with 6.7 OH per nm²"], "method": "Plane-wave PAW DFT, on periodic slabs. Learned potentials quenched any glass and proposed the poses and paths, and r²SCAN+rVV10 refined the lowest, so it gives the structures, bond lengths and charges. The other functionals' energies are single points on those structures, with hybrids only where the slab has a gap. A lower pose or path may exist, and only a few sorts of first reaction were searched. On a layer those were up to three sorts at what is left of the surface, and one attack on the inhibitor.", "known_errors": "Such calculations failed our test of whether they predict a measured selectivity. A kinetic rule, which we fixed beforehand, turned their energies into a call of growth on one surface, on the other, or with no selectivity. It was right for 22 of 50 published cases (44%), where always saying “no selectivity” is right for 25. Of the 25 selective cases it got 6 and had 3 backwards, and it called 9 of the other 25 selective. Where all the functionals agreed it was right for 19 of 38. On 24 further cases it got 11, as does that same guess. This tests the slabs, the energies and that rule together, and says nothing of any one energy's accuracy. The simpler comparisons of rates that are given here weren't tested themselves, and neither they nor the methods' agreement should be read as a forecast of whether or where a film grows. Each surface is one small, ideal patch, which is taken to stay as it is. A rate is that of the most reactive site that was found, however scarce, so a face with few such sites can seem as reactive as one with many. Steps, grain boundaries, dirt, later reactions, the precursor's decomposition in the gas and the growth of nuclei are left out, so a ratio of first steps' rates isn't a film's selectivity. This method's transition states missed our check against measurements: r²SCAN+rVV10 put 18 of 19, mostly of small molecules on silicon and metals, lower against the gas than experiments do, and was off by 0.38 eV on average (76% of their mean size, or 3.7 decades in a rate at 250 °C), and rev-vdW-DF2 by 0.30 eV (59%). A second check judged r²SCAN+rVV10's mean errors by pass marks that we fixed beforehand. Its measurements are mostly of small molecules, and its desorptions mostly of weakly bound ones, near 200 K. The 55 free-energy barriers to desorption from metals were 22% off, mostly too high, which passes, but is no better than guessing one value for all (rev-vdW-DF2 was 30% off, mostly too low, and misses). Without Au and Ag r²SCAN+rVV10's error is 32%, which would miss. The 31 on bare oxides and graphite were 18% off, which passes (rev-vdW-DF2 was 29% off, and misses). The 20 prefactors of desorption were 1.5 decades off, mostly too high, which only just passes, but is no better than guessing one value for all. The 16 free-energy barriers to a first reaction on metals were 26% off, mostly too low, which misses (rev-vdW-DF2 was 26% off, mostly too low, and misses). The 14 free-energy barriers to a layer's decomposition on metals were 51% off, mostly too high, which misses, and is no better than guessing one value for all (rev-vdW-DF2 was 50% off, and misses). The worst was four times too high, in a perfect layer that left its fragments no free site, and 3 more layers gave no value. The 10 chances that a precursor reacts at a collision were 4.2 decades off, too high in 8, which misses, and is no better than guessing one value for all (rev-vdW-DF2 was 4.0 decades off, too high in 8, and misses). About half of those references are our estimates from the dose that saturates a face, whereas the calculation is for its best site. The 12 chances that H₂ or CH₄ reacts at a collision with a metal were 1.6 decades off, too high in 12, which passes (rev-vdW-DF2 was 1.0 decades off, too high in 10, and passes). The 43 full layers' densities were 27% off, which misses. On metals the outcome was right for 42 of 43 molecules that react on heating, and 18 of 27 that leave whole, which misses. Another 5 of its slowest cases hadn't ended. No rate was checked for a precursor of Mo, Ru or Hf, on a native oxide, or for any precursor on a layer.", "definitions": "Energies are electronic ones, in eV, with no zero-point term. A binding energy, a top and a reaction energy count from the surface and the molecule apart, and are negative where they lie lower. A reaction's top is its highest saddle, or what stands in for one, and its products may lie higher still. Its barrier is that top above the whole molecule's bound state, as it's given. No barrier was searched between that state and the gas or a path's start, so the desorption barrier is taken as the binding's size. A reaction's values are those of the site where its path was followed, and its product may lie lower at another. A table of the fastest reaction's rates takes each method's own fastest at each temperature. But on a layer each reaction's way in from the gas was followed too, and gives the top where it's the harder step. A layer's loss counts from the intact layer, with any co-reactant apart. It's that of one of the better-held molecules, so a weaker one may go sooner, and the last ones later. A method that has no value for it is given r²SCAN+rVV10's in the fates. Those and the uptakes are a freshly dosed layer's, before any co-reactant. A star marks what is bound to the surface, and ·H a molecule or ligand that has taken up a hydrogen.", "rates": {"about": "Rates are by transition-state theory, from each named method's energies on r²SCAN+rVV10's structures, with a value for each temperature. The spread is the range of the methods' logarithms. rev-vdW-DF2 and optB88-vdW are close kin, so their agreement shows little. Gases are ideal, with their translation, rigid rotation, symmetry number and spin. Calculated vibrations are r²SCAN+rVV10's harmonic ones, of the whole molecule and of the surface's light atoms that it engages. A small imaginary one counts as real, and any under 50 cm⁻¹ is raised to that. Estimated vibrations come from a rule of ours, which turns a gas's rigid motions into soft vibrations and is fitted to calculated ones, so their prefactors are only typical ones. On 919 calculated states, most of them outside that fit, it misses the free energy's thermal part by 12% on average (about 13-fold in a rate at 280 °C), and by far more with bulky ligands, so it's shifted to match a like calculated state where there is one. For a bulky precursor that is bonded or reacting on an insulator's layer, that shift instead comes from fits of ours to how tightly its structure is held, made on about 4,000 calculated states. With each face left out in turn, they miss those states' thermal part by 5% on average (about threefold in a rate at 250 °C). They're less sure in the most crowded states, and at a top that is no saddle. On a conductor's layer the same fits are used, and are less sure, since they were made on insulators. They're corrected there by half of their mean miss on the clean face, for that precursor or else for others. Every site is taken to cover 0.2 nm², to match the calculated one, to ignore its neighbours and to trap each molecule that strikes it while it's empty. Desorption follows from that by detailed balance. “At once” marks a constant over kT/h, about 10¹³ s⁻¹, where this theory fails and no spread is given. A reaction's rate is how fast an unreacted site is converted for good, if that were its only reaction. A product can fall back until its by-product leaves, or until a further step uses it up, which is assumed to take a second. Only the time that a site spends unreacted is counted, so a rate can exceed that step's. A reaction with no barrier, whose product lies below the bound molecule, is taken straight from the gas, with no wait as that molecule, so its rate is an upper limit. A layer's group that leaves as a molecule counts as lost only once it's in the gas. An H atom that splits off an arriving molecule on a metal is assumed not to return. The rate includes the wait for a molecule, so it can't exceed the collisions, and methods that all reach that limit may still differ on the barrier. Tunnelling, other conformers and a weakly bound molecule's free gliding are left out, so the spread isn't the whole error. These are single steps on an ideal face, and not rates of growth.", "celsius": [150, 250, 350], "pressures_Pa": {"precursor": 10, "inhibitor": 100}}, "surfaces": {"W(110)": {"is": "bare W(110)", "work_function_eV": {"r²SCAN+rVV10": 4.99}}, "HfO₂": {"is": "amorphous HfO₂ with 6.7 OH per nm²", "note": "This is one patch of 1.2 nm² of one glass, whose sites differ from each other and from other patches'.", "slab's_band_edges_from_the_vacuum_eV": {"r²SCAN+rVV10": {"highest_filled": -5.69, "lowest_empty": -1.4}, "HSE06-D3(BJ)": {"highest_filled": -6.39, "lowest_empty": -1.07}}}}, "precursor_on_the_clean_surfaces": {"W(110)": {"cell": "1.13 nm², 64 atoms before the gas, 3×3 k-points and 510 eV", "whole_molecule": {"held_by": "3 bonds between its Hf and the face's W and 3 bonds between its N and the face's W", "shortest_distances_Å": {"its Hf to the face's W": 2.97, "its N to the face's W": 2.3}, "its_most_stretched_bond": "Hf–N, by 7%", "bader_charge_of_the_bound_molecule_e": -0.37, "binding_energy_eV": {"r²SCAN+rVV10": -4.02, "rev-vdW-DF2": -3.41, "optB88-vdW": -3.36, "spread": "0.66 eV (16%)"}, "vibrations": "calculated", "desorption": {"log10_rate_constant_per_second": {"r²SCAN+rVV10": [-23.7, -14.6, -8.5], "rev-vdW-DF2": [-16.6, -8.8, -3.6], "optB88-vdW": [-15.9, -8.3, -3.2], "spread": [7.8, 6.3, 5.3]}}}, "fastest_reaction_by_r²SCAN+rVV10_at_250_C": {"equation": "Hf(NMe₂)₄ → C₈H₂₃HfN₄* + H*, by C–H scission", "sort": "scission of one of its C–H bonds", "lengths_at_its_top_Å": {"C–H, parting": 1.48}, "bader_charge_of_the_gas's_atoms_at_its_end_e": -1.24, "barrier_eV": {"r²SCAN+rVV10": 0.4, "rev-vdW-DF2": 0.37, "optB88-vdW": 0.44, "spread": "0.07 eV (18%)"}, "reaction_energy_eV": {"r²SCAN+rVV10": -4.89, "rev-vdW-DF2": -4.13, "optB88-vdW": -3.96, "spread": "0.93 eV (19%)"}, "vibrations": "calculated"}, "log10_rate_of_the_fastest_reaction_per_site_per_second": {"r²SCAN+rVV10": [4.1, 4.1, 4.0], "rev-vdW-DF2": [4.1, 4.1, 4.0], "optB88-vdW": [4.1, 4.1, 4.0], "spread": [0.0, 0.0, 0.0]}, "other_reactions": [{"equation": "Hf(NMe₂)₄ → Hf(NMe₂)₃* + NMe₂*", "doubts": ["Some of these results are doubtful; see the notes after them."], "r²SCAN+rVV10": {"reaction_energy_eV": -4.24}, "notes_on_the_results": {"doubts": ["At 250 °C its product mostly falls back.", "One of its bonds parts where no saddle was located, so its saddle is that of another stage."]}}]}, "HfO₂": {"cell": "1.19 nm², 105 atoms before the gas, 1×1 k-points and 540 eV", "doubts": ["Some of these results are doubtful; see the notes after them."], "whole_molecule": {"held_by": "1 bond between its Hf and the face's O, 1 bond between its N and the face's Hf and 1 hydrogen bond between its N and the face's H", "shortest_distances_Å": {"its Hf to the face's O": 2.13, "its N to the face's Hf": 2.33, "its N to the face's H": 1.88}, "its_most_stretched_bond": "Hf–N, by 11%", "bader_charge_of_the_bound_molecule_e": 0.07, "binding_energy_eV": {"r²SCAN+rVV10": -2.19, "rev-vdW-DF2": -1.83, "optB88-vdW": -2.14, "HSE06-D3(BJ)": -2.18, "ωB97M-V": -2.24, "spread": "0.41 eV (19%)"}, "vibrations": "calculated", "desorption": {"log10_rate_constant_per_second": {"r²SCAN+rVV10": [-2.5, 2.2, 5.5], "rev-vdW-DF2": [1.7, 5.7, 8.3], "optB88-vdW": [-1.9, 2.7, 5.9], "HSE06-D3(BJ)": [-2.4, 2.3, 5.5], "ωB97M-V": [-3.2, 1.7, 5.0], "spread": [4.9, 4.0, 3.3]}}}, "fastest_reaction_by_r²SCAN+rVV10_at_250_C": {"equation": "O–H* + Hf(NMe₂)₄ → O–Hf(NMe₂)₃* + HNMe₂", "doubts": ["Some of these results are doubtful; see the notes after them."], "sort": "exchange of its NMe₂ with the face's O–H", "lengths_at_its_top_Å": {"O–H, parting": 1.1, "H–N, forming": 1.5, "Hf–O, forming": 2.56}, "barrier_eV": {"r²SCAN+rVV10": 0.13, "rev-vdW-DF2": 0.16, "optB88-vdW": 0.12, "HSE06-D3(BJ)": 0.13, "ωB97M-V": 0.11, "spread": "0.05 eV (38%)"}, "desorption_barrier_of_the_by_product_eV": {"r²SCAN+rVV10": 1.08, "rev-vdW-DF2": 0.94, "optB88-vdW": 1.08, "HSE06-D3(BJ)": 0.92, "ωB97M-V": 1.17, "spread": "0.25 eV (23%)"}, "vibrations": "calculated and estimated", "notes_on_the_results": {"doubts": ["Another proposed path, which might be lower, came to nothing in DFT."]}}, "log10_rate_of_the_fastest_reaction_per_site_per_second": {"r²SCAN+rVV10": [4.1, 4.1, 4.0], "rev-vdW-DF2": [4.1, 4.1, 3.9], "optB88-vdW": [4.1, 4.1, 4.0], "HSE06-D3(BJ)": [4.1, 4.1, 4.0], "ωB97M-V": [4.1, 4.1, 4.0], "spread": [0.0, 0.0, 0.1]}, "other_reactions": [{"equation": "Hf(NMe₂)₄ → HfC₈H₂₄N₄(H)*, with what it took from the face in brackets", "no_result": "DFT followed it, but its top, its product or its rate was unsound, so its values are left out. As calculated it wasn't clearly faster than those that are given, though it might be."}, {"equation": "Hf(NMe₂)₄ → Hf(NMe₂)₃* + NMe₂*", "no_result": "DFT followed it, but its top, its product or its rate was unsound, so its values are left out. As calculated it wasn't clearly faster than those that are given, though it might be."}], "notes_on_the_results": {"doubts": ["The face has rearranged under the bound molecule, in that 1 of its Hf–O bonds parted. The binding includes that, and no barrier to it was searched for."]}}}, "inhibitor_on_the_clean_surfaces": {"W(110)": {"cell": "1.13 nm², 64 atoms before the gas, 3×3 k-points and 510 eV", "doubts": ["Some of these results are doubtful; see the notes after them."], "whole_molecule": {"held_by": "3 bonds between its S and the face's W", "shortest_distances_Å": {"its S to the face's W": 2.39}, "its_most_stretched_bond": "S–S, by 14%", "bader_charge_of_the_bound_molecule_e": -0.54, "binding_energy_eV": {"r²SCAN+rVV10": -2.51, "rev-vdW-DF2": -2.17, "optB88-vdW": -2.12, "spread": "0.39 eV (16%)"}, "vibrations": "calculated", "desorption": {"log10_prefactor_per_second_at_250_C": 17.7, "log10_rate_constant_per_second": {"r²SCAN+rVV10": [-11.8, -6.2, -2.3], "rev-vdW-DF2": [-7.8, -2.9, 0.4], "optB88-vdW": [-7.2, -2.4, 0.8], "spread": [4.6, 3.8, 3.1]}}}, "fastest_reaction_by_r²SCAN+rVV10_at_250_C": {"equation": "Et₂S₂ → C₂H₅S* + C₂H₅S*", "doubts": ["Some of these results are doubtful; see the notes after them."], "sort": "scission of its S–S bond", "bader_charge_of_the_gas's_atoms_at_its_end_e": -1.19, "reaction_energy_eV": {"r²SCAN+rVV10": -5.51, "rev-vdW-DF2": -4.95, "optB88-vdW": -4.85, "spread": "0.66 eV (12%)"}, "vibrations": "calculated", "notes_on_the_results": {"doubts": ["No barrier was found on the path to its product, so its rate is an upper limit.", "Its reaction energy is that of a lower form of the product, to which no way was calculated."]}}, "log10_rate_of_the_fastest_reaction_per_site_per_second": {"r²SCAN+rVV10": [5.4, 5.3, 5.3], "rev-vdW-DF2": [5.4, 5.3, 5.3], "optB88-vdW": [5.4, 5.3, 5.3], "spread": [0.0, 0.0, 0.0]}, "notes_on_the_results": {"doubts": ["The search for poses also met a reacted state (Et₂S₂ → C₂H₅S* + C₂H₅S*) at about -5.8 eV in r²SCAN+rVV10, below the bound molecule and every product on the surface that is given. No path to it is given, so the molecule may be held more firmly than these values and rates suggest."]}}, "HfO₂": {"cell": "1.19 nm², 105 atoms before the gas, 1×1 k-points and 540 eV", "whole_molecule": {"held_by": "1 bond between its S and the face's Hf and 1 hydrogen bond between its S and the face's H", "shortest_distances_Å": {"its S to the face's Hf": 2.99, "its S to the face's H": 2.37}, "bader_charge_of_the_bound_molecule_e": 0.05, "binding_energy_eV": {"r²SCAN+rVV10": -1.25, "rev-vdW-DF2": -1.08, "optB88-vdW": -1.35, "HSE06-D3(BJ)": -1.46, "ωB97M-V": -1.33, "spread": "0.38 eV (30%)"}, "vibrations": "calculated", "desorption": {"log10_prefactor_per_second_at_250_C": 17.3, "log10_rate_constant_per_second": {"r²SCAN+rVV10": [3.6, 6.3, 8.0], "rev-vdW-DF2": [5.7, 7.9, 9.4], "optB88-vdW": [2.5, 5.3, 7.2], "HSE06-D3(BJ)": [1.1, 4.2, 6.3], "ωB97M-V": [2.7, 5.5, 7.4], "spread": [4.6, 3.7, 3.1]}}}, "reactions": "None was found, of the sorts that are searched."}}, "inhibitor_layers": {"W(110)": {"form": "a layer of C₂H₅S from Et₂S₂, held by S–W bonds (Et₂S₂ → 2 C₂H₅S*)", "molecules_in_the_cell": 4, "molecules_per_nm2": 2.7, "height_Å": 5.2, "bonds_to_the_face": {"S–W": {"for_each_molecule": 5.8, "mean_Å": 2.48}}, "share_of_the_face_hidden_from_above": 0.93, "widest_opening_from_above_Å": 1.1, "widest_opening_with_one_missing_Å": 2.8, "energy_of_adding_the_first_eV": {"r²SCAN+rVV10": -5.58, "rev-vdW-DF2": -5.04, "optB88-vdW": -4.94, "spread": "0.64 eV (11%)"}, "loss_by_heat": {"equation": "C₂H₅S* → C₂H₅* + S*", "doubts": ["Some of these results are doubtful; see the notes after them."], "top_eV": {"rev-vdW-DF2": 0.26, "optB88-vdW": 0.31}, "reaction_energy_eV": {"rev-vdW-DF2": -0.71, "optB88-vdW": -0.7}, "vibrations": "calculated and estimated", "log10_rate_of_crossing_its_top_per_molecule_per_second": {"rev-vdW-DF2": [10.6], "optB88-vdW": [10.6]}, "notes_on_the_results": {"doubts": ["By r²SCAN+rVV10 at 250 °C its product mostly falls back, so its rate of crossing is an upper limit on its decomposing by this path.", "In C₂H₅S* → C₂H₅* + S* nothing was followed to the gas. Its products lie where the path ended, which may be far above their lowest places. So the molecule may decompose nearly as fast as it crosses that top.", "The layer is crowded, in that its weakest molecule gains 1.1 eV less than a lone one in r²SCAN+rVV10. Any one molecule's loss can relieve that, so a fast loss may only thin the layer.", "Some states of C₂H₅S* → C₂H₄ + SH* were found at another of the layer's molecules than its first path, so the atoms that are listed for those may be a bystander's."]}}}, "HfO₂": {"form": "a layer of whole Et₂S₂ molecules (Et₂S₂ → Et₂S₂*)", "doubts": ["Some of these results are doubtful; see the notes after them."], "molecules_in_the_cell": 1, "molecules_per_nm2": 0.8, "height_Å": 2.8, "bonds_to_the_face": {"S–Hf": {"for_each_molecule": 1.0, "mean_Å": 2.99}}, "share_of_the_face_hidden_from_above": 0.33, "widest_opening_from_above_Å": 7.5, "face's_protons_left_in_the_cell": {"O–H": 8}, "energy_of_adding_the_first_eV": {"r²SCAN+rVV10": -1.25, "rev-vdW-DF2": -1.08, "optB88-vdW": -1.36, "HSE06-D3(BJ)": -1.46, "ωB97M-V": -1.33, "spread": "0.38 eV (30%)"}, "notes_on_the_results": {"doubts": ["By r²SCAN+rVV10 this form wouldn't be taken up in 100 s at 100 Pa and then stay for a second, between 100 and 300 °C, so the layer may not form.", "The layer that we call full hides 33% of the face, not counting the face's own groups, and has an opening 7.5 Å wide. One more molecule can be added, and only our criterion on its energy stops the layer there."]}}}, "precursor_on_a_full_layer": {"W(110)": {"note": "These take the layer as given, though r²SCAN+rVV10 doesn't show it to stay at 150 or 250 or 350 °C.", "cell": "1.48 nm², with 148 atoms in the slab and its layer, 2×2 k-points and a cutoff of 510 eV", "whole_molecule": {"held_by": "no bond or hydrogen bond, going by distances", "shortest_distances_Å": {"its Hf to an inhibitor's H": 3.33}, "height_of_its_Hf_above_the_undisturbed_layer's_highest_heavy_atom_Å": 3.1, "bader_charge_of_the_bound_molecule_e": 0.02, "binding_energy_eV": {"r²SCAN+rVV10": -0.73, "rev-vdW-DF2": -0.62, "optB88-vdW": -0.94, "spread": "0.32 eV (44%)"}, "vibrations": "estimated", "desorption": {"log10_rate_constant_per_second": {"r²SCAN+rVV10": [11.8, "at once", "at once"], "rev-vdW-DF2": ["at once", "at once", "at once"], "optB88-vdW": [9.2, 11.1, 12.4]}}}, "fastest_reaction_by_r²SCAN+rVV10_at_250_C": {"equation": "Hf(NMe₂)₄ → C₈H₂₃HfN₄* + H*, by C–H scission", "doubts": ["Some of these results are doubtful; see the notes after them."], "sort": "scission of one of its C–H bonds", "lengths_at_its_top_Å": {"C–H, parting": 1.82}, "barrier_eV": {"r²SCAN+rVV10": 1.66, "rev-vdW-DF2": 1.69, "optB88-vdW": 1.71, "spread": "0.05 eV (3%)"}, "vibrations": "estimated", "log10_prefactor_per_second_at_250_C": 11.0, "notes_on_the_results": {"doubts": ["By r²SCAN+rVV10 at 250 °C its H could return within a second, so its rate holds only if that H is carried off.", "Its product has a HfC₈H₂₃N₄ with no bond to the face or the layer. Whether that would stay wasn't calculated.", "The search moved inhibitors by up to 1.8 Å across the face, and the energies include that. No barrier to those moves was calculated, so the layer may block more than this shows."]}}, "log10_rate_of_the_fastest_reaction_per_site_per_second": {"r²SCAN+rVV10": [-14.1, -12.3, -11.0], "rev-vdW-DF2": [-15.7, -13.6, -12.1], "optB88-vdW": [-12.1, -10.6, -9.6], "spread": [3.6, 3.0, 2.5]}, "other_reactions": [{"equation": "[C₂H₅S]* + Hf(NMe₂)₄ → NMe₂* + [C₂H₅S]Hf(NMe₂)₃, where the inhibitor's group is in square brackets", "r²SCAN+rVV10": {"reaction_energy_with_the_by_product_in_the_gas_eV": 0.84}}]}, "HfO₂": "It wasn't calculated, since this layer isn't shown to stay at any of these temperatures, by any of the methods."}, "precursor_on_a_layer_with_one_molecule_missing": {"W(110)": {"note": "These take the layer as given, though r²SCAN+rVV10 doesn't show it to stay at 150 or 250 or 350 °C.", "cell": "1.48 nm², with 132 atoms in the slab and its layer, 2×2 k-points and a cutoff of 510 eV", "whole_molecule": {"held_by": "no bond or hydrogen bond, going by distances", "shortest_distances_Å": {"its H to the face's W": 2.95}, "height_of_its_Hf_above_the_undisturbed_layer's_highest_heavy_atom_Å": 2.0, "bader_charge_of_the_bound_molecule_e": -0.04, "binding_energy_eV": {"r²SCAN+rVV10": -0.91, "rev-vdW-DF2": -0.79, "optB88-vdW": -1.13, "spread": "0.34 eV (37%)"}, "vibrations": "estimated", "desorption": {"log10_prefactor_per_second_at_250_C": 19.1, "log10_rate_constant_per_second": {"r²SCAN+rVV10": [9.5, 11.4, 12.6], "rev-vdW-DF2": [11.1, 12.6, "at once"], "optB88-vdW": [6.9, 9.3, 10.8], "spread": [4.2, 3.3, null]}}}, "fastest_reaction_by_r²SCAN+rVV10_at_250_C": {"equation": "Hf(NMe₂)₄ → C₈H₂₃HfN₄* + H*, by C–H scission", "doubts": ["Some of these results are doubtful; see the notes after them."], "sort": "scission of one of its C–H bonds", "lengths_at_its_top_Å": {"C–H, parting": 1.57}, "barrier_eV": {"r²SCAN+rVV10": 0.62, "rev-vdW-DF2": 0.7, "optB88-vdW": 0.78, "spread": "0.16 eV (26%)"}, "top_eV": {"r²SCAN+rVV10": -0.29, "rev-vdW-DF2": -0.08, "optB88-vdW": -0.36, "spread": "0.28 eV (97%)"}, "reaction_energy_eV": {"r²SCAN+rVV10": -1.53, "rev-vdW-DF2": -1.14, "optB88-vdW": -1.37, "spread": "0.39 eV (25%)"}, "vibrations": "estimated", "log10_prefactor_per_second_at_250_C": 11.3, "notes_on_the_results": {"doubts": ["By r²SCAN+rVV10 at 250 °C its H could return within a second, so its rate holds only if that H is carried off.", "Its saddle wasn't followed down to the reactants and the products."]}}, "log10_rate_of_the_fastest_reaction_per_site_per_second": {"r²SCAN+rVV10": [0.8, -0.1, -0.7], "rev-vdW-DF2": [-1.7, -2.1, -2.4], "optB88-vdW": [1.6, 0.5, -0.2], "spread": [3.3, 2.6, 2.2]}, "other_reactions": [{"equation": "Hf(NMe₂)₄ → Hf(NMe₂)₃* + NMe₂*", "doubts": ["Some of these results are doubtful; see the notes after them."], "r²SCAN+rVV10": {"reaction_energy_eV": -0.52}, "notes_on_the_results": {"doubts": ["At 250 °C its product mostly falls back.", "Its saddle wasn't followed down to the reactants and the products.", "The search met a form of the layer that lies 0.17 eV below the one that it was given, and its energies count from that.", "The search moved inhibitors by up to 2.6 Å across the face, and the energies include that. No barrier to those moves was calculated, so the layer may block more than this shows."]}}, {"equation": "[C₂H₅S]* + Hf(NMe₂)₄ → NMe₂* + [C₂H₅S]Hf(NMe₂)₃, where the inhibitor's group is in square brackets", "doubts": ["Some of these results are doubtful; see the notes after them."], "r²SCAN+rVV10": {"top_eV": -0.22, "reaction_energy_with_the_by_product_in_the_gas_eV": 1.09}, "notes_on_the_results": {"doubts": ["Its saddle wasn't followed down to the reactants and the products."]}}]}, "HfO₂": "It wasn't calculated, since this layer isn't shown to stay at any of these temperatures, by any of the methods."}, "comparison": {"about": "These are calculated steps on ideal slabs, and no forecast of whether or where a film grows, even where the methods agree. A rule that we built on such steps called 22 of 50 published cases of selective deposition rightly (44%), where always saying “no selectivity” gets 25. What follows comes from the same states as the rates above. The precursor's uptake is how often an empty site gains it for at least a second. Where the bound molecule stays that long, every collision is assumed to count, less any that a calculated saddle before that state turns back. Otherwise it's the collisions times the chance of its likeliest reaction that leaves its central atom there. It has a range where a product can fall back or carry that atom off, or where the whole molecule, if it ignored its neighbours, would fill most sites but leaves within a second, as the further step that uses that state up takes a second or no time. Where r²SCAN+rVV10 has a by-product leave within that second, its calculated exit is the further step, and gives no range. By our own criterion the inhibitor stays where a lone molecule takes the layer's form within 100 s at 100 Pa, and then can't return to the gas within a second. A form that loses an H to a metal, or an acidic one to a bare metallic nitride's N or a metal's adsorbed O (whose hop to the metal is assumed), stays instead unless it's over 0.2 eV uphill in free energy, with that H adsorbed or gone as H₂ at 0.1 Pa, and always where we lack the H's energy. The layer is then taken to be complete, unless heat removes one of its molecules, or takes one over the top of a scission on a metal (other than a β hydrogen's), within a second, which may only thin it, and the precursor then has no rate. Nor has it where a form that wouldn't last crosses such a top, or loses one of two fragments other than H, sooner than it returns to the gas. Otherwise, where no form stays the surface is taken to be clean, though a few molecules may still break there, and where only another form does, whose layer wasn't calculated, the precursor has no rate. A layer is full by our own cut-off on what a further molecule gains, and a missing molecule's site is as it was before the inhibitor came. Further bonds, cross-links and reactions of a molecule's leftover ligands are left out, and only a few sorts of loss were searched. A form that has given off a by-product is assumed not to return, though on a hydroxylated oxide it might, by taking a neighbouring OH's proton.", "the_inhibitor's_fate": {"W(110)": {"r²SCAN+rVV10": ["thins or decomposes", "thins or decomposes", "thins or decomposes"], "rev-vdW-DF2": ["thins or decomposes", "thins or decomposes", "thins or decomposes"], "optB88-vdW": ["thins or decomposes", "thins or decomposes", "thins or decomposes"]}, "HfO₂": {"r²SCAN+rVV10": ["doesn't stay", "doesn't stay", "doesn't stay"], "rev-vdW-DF2": ["doesn't stay", "doesn't stay", "doesn't stay"], "optB88-vdW": ["doesn't stay", "doesn't stay", "doesn't stay"], "HSE06-D3(BJ)": ["doesn't stay", "doesn't stay", "doesn't stay"], "ωB97M-V": ["doesn't stay", "doesn't stay", "doesn't stay"]}}, "log10_of_the_precursor's_uptake_on_W(110)_over_that_on_HfO₂": {"without the inhibitor": {"r²SCAN+rVV10": [0.0, 0.0, 0.0], "rev-vdW-DF2": [0.0, 0.0, 0.2], "optB88-vdW": [0.0, 0.0, 0.0], "spread": [0.0, 0.0, 0.2]}}, "at_250_C": {"without the inhibitor": "By r²SCAN+rVV10, on W(110) the precursor binds by 4.0 eV and stays, and is assumed to be taken up at every collision, which is an upper limit, as any barrier on its way in is left out. On HfO₂ the precursor is taken up by reacting (O–H* + Hf(NMe₂)₄ → O–Hf(NMe₂)₃* + HNMe₂), at about 10^4 s⁻¹. Its calculated uptake is within tenfold on the two by all 3 methods. It's over 1 s⁻¹ on both by all 3 methods."}}, "run_times": {"about": "Measured hours of all the calculations that this pair draws on, most of which other records share. A card is a GPU.", "programs": ["dft", "dft", "PET-MAD-S 1.6.0", "simple-dftd3 1.7"], "r²SCAN+rVV10": {"core_hours": 1345.74}, "rev-vdW-DF2": {"core_hours": 204.78}, "optB88-vdW": {"core_hours": 223.17}, "HSE06-D3(BJ)": {"core_hours": 13.03, "card_hours": 0.07}, "ωB97M-V": {"core_hours": 79.79, "card_hours": 0.16}, "searches, and other runs": {"core_hours": 447.21, "card_hours": 0.25}}}